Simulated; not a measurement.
{"formula": "PuCuPO", "space_group": "P4/nmm", "property": "band gap", "method": {"name": "HSE06, without phonons or spin–orbit coupling", "program": "dft", "known_error": "In our tests HSE06 left no gap in two magnets that are measured to have one of about 1 eV or more."}, "notes": ["The calculation keeps the crystal's symmetry, so it could miss a gap that needs orbitals or charges to order, or atoms to pair.", "The remaining notes are on the crystal's structure and ground state.", "A partly filled 5f shell has several states in r²SCAN, and a calculation can end in one that is up to 0.1 eV per atom above the lowest, with another gap and another ranking of the magnetic orders. In our tests, r²SCAN's volumes for metals with moments on plutonium ran from 6% too small to 10% too large.", "The ground state's moments on plutonium are the spins alone, without the orbital moments that spin–orbit coupling brings. The real moments on plutonium, and their order, may be quite different, and in many such metals they vanish.", "DFT can miss strong correlation in the 5f bands of plutonium, so the real states at the Fermi level may be quite different.", "r²SCAN can give a metal moments that are too large, or that the real one lacks, and can choose the wrong order."], "caution": "Some of these results are doubtful; see the notes after them.", "values": {"band_gap_eV": 0.0}, "structure": {"origin_choice": 2, "cell": {"a": 3.813, "c": 8.217}, "sites": [["Pu", "2c", 0.25, 0.25, 0.3429], ["Cu", "2a", 0.75, 0.25, 0], ["P", "2c", 0.25, 0.25, 0.8314], ["O", "2b", 0.75, 0.25, 0.5]], "relaxed_in": "r²SCAN", "starting_structure": "a calculated one from the Alexandria database"}, "ground_state": {"method": "r²SCAN", "program": "dft", "energy_above_hull_meV_per_atom": 0, "band_gap_eV": 0.0, "band_gap_with_spin_orbit_eV": 0.0, "magnetic_order": "ferromagnetic", "kind_of_order_is_decided_in_this_method": false}, "notes_on_the_results": {"notes": ["Neither spin has a gap at the Fermi level in HSE06.", "HSE06's state is the lower of two that were found with the d or f orbitals filled differently, by 11 meV per atom.", "The remaining notes are on the crystal's structure and ground state.", "The magnetic order is undecided, since the lowest states are too close to rank with confidence.", "A distortion to a lower symmetry shifts atoms by up to 0.03 Å, which is averaged out in the structure that is given."]}, "run_times": {"this_property": ["HSE06 single point with band energies, 3 runs (8 atoms, 147 k-points, bands at 14 k-points, spin-polarised): 28 to 44 min each on 16 vCPUs (Intel Xeon), summing to 1.8 h.", "PBEsol+U single point, 4 runs (8 atoms, 18 k-points, spin-polarised): 10 to 50 s each on 4 vCPUs (Intel Xeon), summing to 93 s.", "PBEsol+U search for the lowest filling of the orbitals (8 atoms, 18 k-points, spin-polarised, light settings): 4.3 min on 4 vCPUs (Intel Xeon).", "HSE06 single point with band energies, with its SCF unconverged, 2 runs (8 atoms, 147 k-points, bands at 14 k-points, spin-polarised): 2.1 to 2.9 min each on 16 vCPUs (Intel Xeon).", "Together these used 30 vCPU-hours."]}}